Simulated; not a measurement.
{"material": "amorphous Si₁₅Sn₉Se₇₆", "family": "selector and phase-change alloys", "design": {"base": "Se", "second": "Si", "second_percent": 15, "third": "Sn", "third_percent": 9, "fourth": null, "fourth_percent": 0}, "nominal_atomic_percent": {"Se": 76.0, "Si": 15.0, "Sn": 9.0}, "method": "One cell of this glass, which learned potentials quenched from the melt and DFT then relaxed. One cell's values scatter about the glass's. The melts were cooled under a load, which was chosen to bring six trial glasses near their measured densities. So fast a quench leaves more disorder than a real glass has, and the composition may really crystallise or unmix. VASP then calculated the cells in r²SCAN+rVV10 at one k-point, without spin. A cell counts as relaxed if no force is over 0.15 eV/Å. A learned potential proposes how the ions follow a strain or a field, and directions in which it slides are pinned. That can leave one cell's modulus a fifth too high. The moduli are Voigt's averages, an upper bound. Neighbours are counted within 0.4 Å of the sum of their covalent radii but not across four-membered rings, and their means are over the atoms. The mean bond length averages each kind of bond's median. The formation energy is from the elements' crystals and molecules, whose runs had their own cutoff and k-meshes, with no correction. The electrons' responses are plain r²SCAN's. The spectrum is of independent electrons on a finer mesh, with the empty bands raised by HSE06's shift. Tauc's line is fitted where α is 100,000 to 400,000 per cm. The index is at 1550 nm, from that spectrum alone. The index leaves out the defects' absorption, below the Tauc gap or under 0.25 eV in r²SCAN. A nearly gapless cell's index can be a fifth from the others'.", "check_against_measurements": {"summary": "Against measurements on chalcogenide films and glasses, this method's mean error, and its root-mean-square error in a change, were: density 3% low and 4% (32 cases, and 1 with no value); Young's modulus 14% low and 20% (32 cases); index 7% high and 11% (18 cases); dielectric constant κ 4% high and 24% (8 cases, and 2 with no value); Tauc gap 22% low and 29% (27 cases). Over amorphous materials of all sorts, they were 1% high and 2% for 50 bond lengths, and 1% high and 13% for 53 coordination numbers. Between like materials the Tauc gap did no better than predicting no change. There were too few cases to judge dielectric constant κ. No formation energy or thermal conductivity was compared.", "properties": {"density": {"bar": "met", "least_change_taken_as_resolved": "10%"}, "Young's modulus": {"bar": "missed, with an error in a change of 20%, against a bar of 13% and 44% for predicting no change", "least_change_taken_as_resolved": "22%"}, "refractive index": {"bar": "missed, with an error in a change of 11%, against a bar of 3.5% and 22% for predicting no change", "least_change_taken_as_resolved": "13%"}, "mean bond length": {"bar": "missed, with an error in a change of 2.7% among films, against a bar of 2% and 22% for predicting no change", "least_change_taken_as_resolved": "4%"}, "mean coordination number": {"bar": "missed, with an error in a change of 13% (15% among films), against a bar of 10% and 69% for predicting no change", "least_change_taken_as_resolved": "17%"}}, "failed": {"Tauc gap, between like materials": "an error in a change of 29%, against a bar of 9% and 24% for predicting no change"}}, "atoms_in_the_cell": {"Se": 76, "Si": 15, "Sn": 9}, "density_g_per_cm3": 4.089, "youngs_modulus_gpa": 13.102, "mean_coordination": 2.48, "mean_bond_length_angstrom": 2.388, "formation_energy_ev_per_atom": -0.238, "static_dielectric_constant": 8.208, "refractive_index": 2.456, "tauc_gap_ev": 1.417, "bulk_modulus_gpa": 11.984, "shear_modulus_gpa": 4.971, "electronic_dielectric_constant": 6.039, "hse06_gap_between_levels_at_gamma_ev": 1.76, "failures": [], "structure_from_the_learned_potential": {"cubic_cell_side_angstrom": 14.404, "positions_angstrom": {"Se": [[1.975, 11.786, 0.674], [12.506, 9.779, 0.685], [4.729, 7.152, 6.352], [6.833, 9.838, 7.198], [13.101, 13.487, 2.726], [3.042, 4.347, 0.015], [8.003, 3.721, 10.89], [5.721, 9.11, 12.04], [0.468, 10.352, 4.097], [2.532, 4.34, 6.422], [0.958, 11.841, 8.435], [5.383, 3.731, 7.994], [12.107, 10.705, 9.121], [7.585, 2.295, 5.797], [9.787, 8.315, 10.728], [13.872, 0.532, 9.841], [10.66, 9.272, 7.925], [5.971, 9.116, 3.542], [10.783, 4.107, 5.864], [13.289, 6.203, 12.856], [9.65, 8.195, 13.087], [3.024, 13.761, 3.847], [3.422, 10.606, 5.62], [7.973, 11.855, 0.6], [1.348, 4.115, 3.438], [4.21, 0.44, 0.435], [6.204, 7.006, 9.812], [1.733, 7.75, 1.158], [13.003, 11.07, 5.321], [9.78, 11.329, 2.036], [13.456, 2.499, 0.151], [10.089, 13.998, 10.544], [3.836, 10.156, 13.124], [13.586, 13.278, 13.043], [5.327, 7.234, 0.443], [4.217, 2.838, 3.38], [11.325, 7.288, 4.307], [6.686, 0.058, 2.902], [6.785, 0.731, 9.062], [0.597, 2.213, 11.067], [6.182, 11.501, 3.264], [8.956, 6.02, 13.488], [10.471, 1.73, 8.352], [6.64, 3.371, 0.41], [9.028, 13.291, 5.577], [0.043, 14.058, 6.155], [0.071, 7.845, 7.329], [4.709, 2.719, 11.638], [9.972, 0.615, 0.633], [7.816, 3.222, 2.47], [13.741, 1.79, 5.336], [9.165, 5.087, 2.684], [13.862, 5.344, 4.117], [9.157, 8.356, 4.188], [3.275, 4.568, 8.7], [9.316, 9.015, 1.973], [3.257, 11.514, 9.096], [7.194, 0.093, 12.797], [11.128, 5.255, 9.637], [12.056, 2.866, 12.649], [0.392, 9.765, 11.896], [2.792, 6.776, 11.949], [10.645, 0.445, 4.798], [0.419, 1.93, 3.263], [10.249, 12.307, 12.207], [5.054, 6.107, 2.521], [13.754, 3.674, 8.277], [5.612, 13.457, 6.418], [2.755, 13.208, 11.978], [1.907, 1.153, 0.309], [3.116, 9.201, 9.393], [8.423, 6.435, 7.06], [7.382, 10.681, 11.992], [3.028, 0.585, 8.344], [11.264, 4.274, 1.982], [6.937, 11.904, 9.991]], "Si": [[11.498, 3.739, 8.011], [4.771, 4.086, 1.505], [4.472, 0.667, 2.676], [7.791, 13.911, 10.678], [3.212, 6.632, 14.202], [4.582, 12.311, 4.692], [8.996, 13.437, 13.738], [0.94, 14.147, 8.252], [5.254, 9.243, 5.671], [6.205, 2.774, 9.921], [6.56, 7.605, 7.659], [1.355, 13.539, 13.736], [2.537, 9.05, 11.626], [7.173, 0.121, 5.177], [9.839, 2.062, 6.188]], "Sn": [[2.87, 1.11, 10.855], [8.593, 5.966, 9.613], [12.546, 8.191, 10.006], [12.391, 8.73, 6.081], [0.192, 5.374, 6.569], [12.469, 0.154, 0.525], [14.164, 11.335, 1.843], [14.223, 8.302, 13.96], [11.272, 4.968, 13.911]]}}, "structure_relaxed_by_dft": {"cubic_cell_side_angstrom": 14.49, "positions_angstrom": {"Se": [[1.983, 11.886, 0.735], [12.604, 9.618, 0.72], [4.227, 7.362, 6.199], [6.934, 9.614, 6.19], [13.083, 13.12, 2.938], [3.078, 4.347, 0.218], [7.828, 3.857, 10.759], [5.996, 9.046, 12.225], [0.837, 9.751, 3.775], [2.376, 4.129, 6.507], [1.056, 11.904, 8.985], [5.228, 3.708, 8.121], [12.581, 10.715, 9.332], [7.658, 2.249, 5.708], [11.122, 9.25, 11.647], [13.85, 0.697, 9.933], [11.041, 9.771, 7.811], [4.803, 9.353, 3.034], [10.868, 4.124, 5.563], [13.652, 5.962, 12.962], [10.245, 8.154, 13.559], [2.979, 14.144, 4.086], [3.372, 10.985, 5.939], [8.12, 11.416, 0.415], [1.311, 3.888, 3.667], [4.018, 0.616, 0.562], [6.531, 7.515, 9.288], [1.841, 7.775, 1.145], [14.2, 11.064, 5.381], [9.761, 11.349, 2.14], [13.175, 2.298, 0.665], [9.959, 14.317, 10.632], [4.119, 10.178, 13.204], [13.569, 13.35, 13.24], [5.509, 7.127, 0.358], [4.394, 2.945, 3.54], [11.916, 7.638, 4.334], [6.65, 14.488, 2.831], [6.556, 0.647, 9.207], [0.489, 2.338, 11.22], [5.699, 11.579, 2.998], [9.293, 6.109, 12.812], [10.317, 2.227, 8.416], [6.67, 3.211, 0.429], [9.12, 13.335, 5.495], [0.028, 14.014, 6.492], [0.49, 7.944, 7.288], [4.617, 2.766, 11.826], [9.853, 0.17, 0.854], [8.056, 3.357, 2.325], [13.783, 1.698, 5.822], [8.942, 5.527, 2.275], [14.022, 5.378, 4.132], [9.659, 8.468, 4.595], [3.138, 4.59, 8.78], [9.132, 9.033, 2.448], [3.424, 11.641, 9.46], [7.076, 14.259, 12.909], [10.607, 5.981, 9.042], [11.924, 2.643, 13.147], [0.605, 9.744, 12.1], [3.005, 6.747, 12.052], [10.865, 0.389, 5.035], [0.175, 1.796, 3.653], [10.326, 12.511, 12.12], [5.382, 6.135, 2.509], [13.499, 4.199, 8.437], [5.792, 13.454, 6.36], [2.637, 13.386, 12.236], [1.646, 1.193, 0.538], [3.342, 9.308, 9.532], [7.734, 5.848, 6.28], [7.68, 10.582, 11.88], [3.002, 0.581, 8.603], [11.229, 5.205, 1.905], [7.184, 11.813, 9.883]], "Si": [[11.317, 4.207, 7.826], [4.904, 4.091, 1.599], [4.463, 0.785, 2.784], [7.704, 13.888, 10.737], [3.333, 6.599, 14.327], [4.482, 12.53, 4.716], [8.943, 13.248, 13.803], [0.931, 14.177, 8.578], [4.838, 9.355, 5.289], [6.015, 2.702, 10.046], [6.373, 7.544, 7.006], [1.223, 13.656, 13.996], [2.78, 9.034, 11.756], [7.283, 0.085, 5.076], [9.911, 2.137, 6.165]], "Sn": [[2.732, 1.181, 11.078], [8.078, 5.564, 8.824], [13.209, 8.224, 10.355], [12.884, 9.042, 6.221], [0.222, 5.512, 6.592], [12.397, 14.326, 0.794], [14.324, 11.131, 1.88], [14.34, 8.16, 14.067], [11.369, 5.076, 13.834]]}}, "run_times": ["melt and quench on a learned NEP in LAMMPS, and an anneal on PET-MAD-S 1.6, 6 runs (100 atoms): 787 to 1,818 s each on 4 vCPUs (AMD EPYC, Intel Xeon).", "r²SCAN+rVV10 relaxation in VASP, 6 runs (100 atoms): 661 to 2,188 s each on 16 vCPUs (AMD EPYC).", "r²SCAN response to a field in VASP, 2 runs (100 atoms): 2,185 to 2,579 s each on 16 vCPUs (AMD EPYC).", "r²SCAN+rVV10 force constants in VASP, 2 runs (100 atoms): 715 to 790 s each on 16 vCPUs (AMD EPYC).", "r²SCAN+rVV10 elastic constants in VASP, 6 runs (100 atoms): 908 to 1,581 s each on 16 vCPUs (AMD EPYC).", "HSE06 levels in VASP, 4 runs (100 atoms): 181 to 250 s each on 16 vCPUs (AMD EPYC).", "r²SCAN optical spectrum in VASP, 4 runs (100 atoms): 663 to 875 s each on 16 vCPUs (AMD EPYC).", "r²SCAN response to a field in VASP, with no result, 2 runs: 99 to 142 s each on 16 vCPUs (AMD EPYC)."]}